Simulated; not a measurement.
{"formula": "PdPt2AgB", "space_group": "P4/mmm", "property": "Bader charges", "method": {"name": "r²SCAN, with Bader's analysis of the density", "program": "our DFT code", "known_error": "In our tests on over 100 crystals, our DFT code's and VASP's mean charges of an element differed by 0.01 e in the median, and by about 0.3 e at most, in perchlorates, where our DFT code's match a calculation with all the electrons."}, "notes": ["A Bader charge is not an oxidation state: in a salt it's usually smaller, and in an alloy it also counts how the atoms share the space.", "Our own script averages the atoms' charges, and gives any maximum of the density on a bond between two like atoms of a non-metal or metalloid to those atoms.", "Electrons between the atoms, as in an electride, count as an atom's unless the density has a maximum there.", "The values leave out spin–orbit coupling."], "structure": {"cell": {"a": 4.143, "c": 4.245}, "sites": [["Pd", "1a", 0, 0, 0], ["Pt", "2e", 0, 0.5, 0.5], ["Ag", "1c", 0.5, 0.5, 0], ["B", "1b", 0, 0, 0.5]], "relaxed_in": "r²SCAN", "starting_structure": "a calculated one from the Alexandria database"}, "values": {"mean_charges_e": {"Pd": 0.04, "Pt": -0.28, "Ag": 0.27, "B": 0.25}, "mean_basin_volumes_Å3": {"Pd": 15.4, "Pt": 17.9, "Ag": 16.0, "B": 5.6}}, "ground_state": {"method": "r²SCAN", "program": "our DFT code", "energy_above_hull_meV_per_atom": 75, "magnetic_order": "none"}, "run_times": {"this_property": ["Our DFT code, r²SCAN single point with Bader charges (5 atoms, 1,152 k-points): 32 s on 4 vCPUs (Intel Xeon)."]}}